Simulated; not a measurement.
{"formula": "Nb2Mo3", "space_group": "P4/mmm", "property": "electric field gradients and quadrupole couplings", "method": {"name": "r²SCAN", "program": "dft", "known_error": "In our tests on 74 crystals, 83 quadrupole couplings of various elements lay typically 10% from the measured ones, and within 25% four times in five, though small ones can be far off."}, "caution": "Some of these results are doubtful; see the notes after them.", "values": {"sites": null}, "structure": {"cell": {"a": 3.205, "c": 16.041}, "sites": [["Nb", "2g", 0, 0, 0.1985], ["Nb", "2g", 0, 0, 0.3993], ["Mo", "1a", 0, 0, 0], ["Mo", "1d", 0.5, 0.5, 0.5], ["Mo", "2h", 0.5, 0.5, 0.0964], ["Mo", "2h", 0.5, 0.5, 0.2981]], "relaxed_in": "r²SCAN", "starting_structure": "a calculated one from the Alexandria database"}, "ground_state": {"method": "r²SCAN", "program": "dft", "energy_above_hull_meV_per_atom": 14, "magnetic_order": "none"}, "notes_on_the_results": {"notes": ["The gradients are for atoms at rest. Vzz is the tensor's principal value of largest size, in 10²¹ V/m², and η its asymmetry. C_Q is the size of eQVzz/h, for ⁹³Nb, which has spin 9/2 and Q = −320 mb (Stone, IAEA, INDC(NDS)-0833, 2021). A site's number counts its element's sites in the structure's order. None is given as a value, since a gradient at Nb didn't settle.", "At Nb1, Vzz = +0.74 along c and η = 0, so ⁹³Nb has C_Q = 5.71 MHz and its highest NQR line at 0.951 MHz. A coarser mesh of k-points changes it by 25%.", "The gradient at Nb2 didn't settle, since its Vzz of about −0.09 changes by 0.27 on a coarser mesh of k-points.", "By Löwdin's projections, Nb1's d orbitals hold 4.26 electrons, and dxy + dx²−y² − (dxz + dyz)/2 − dz² is +0.01, with z along the axis of Vzz. These counts move charge from anions to cations, so they compare only between sites with like neighbours, and to about 0.03 electron. A positive imbalance makes Vzz more positive, but uneven p orbitals, which aren't counted, often outweigh it.", "Vzz at other sites: Mo1 −1.98, Mo2 +0.19, Mo3 −0.62, Mo4 +0.63. Vzz at Mo2 is unsure, since it changes much with the k-points.", "At another element's site that isn't called unsure, a coarser mesh of k-points may change the gradient by up to a quarter, or by 0.04 × 10²¹ V/m² where it is small.", "The remaining notes are on the crystal's structure and ground state.", "The crystal lies 14 meV per atom above another structure of this formula, one built by analogy with a form of Ta₂Mo₃, in space group I4/mmm."]}, "run_times": {"this_property": ["r²SCAN single point with electric field gradients (10 atoms, 2,400 k-points): 15 s on 16 vCPUs (AMD EPYC).", "r²SCAN single point with electric field gradients (10 atoms, 1,176 k-points): 26 s on 4 vCPUs (AMD EPYC).", "r²SCAN single point (10 atoms, 512 k-points): 20 s on 4 vCPUs (AMD EPYC).", "Together these used 7.1 vCPU-minutes."]}}